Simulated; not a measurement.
{"formula": "LiFe2P3O10", "space_group": "P2_1/m", "property": "orbital make-up of the electronic states", "method": {"name": "r²SCAN+U (U = 2.5 eV on Fe), with Löwdin's projections of the states", "program": "our DFT code", "known_error": "In our tests on eleven compounds of Cr to Ni, VASP's U, which acts on other orbitals than our DFT code's, gave the d states 1 to 9 points more of the valence edge, in one made the lowest empty state another band's, and moved the d states' centre up by up to 0.4 eV and the anion's p down by up to 0.6 in the five where those were compared, while another choice of orbitals often changes a share by 10 to 60% of itself."}, "notes": ["Our DFT code projects the states on free atoms' orbitals, made orthogonal by Löwdin's method, and our own script averages over energy, so counts and shares are approximate.", "A shell's centre is the mean energy of the middle 80% of its filled states, over all its element's atoms, and its marks are the means around their 10% and 90% points. Its count includes its share of the bonds, so a formally empty shell has one too.", "What a shell has below the lowest energy that is counted, as in the 2s bands of N, O and F, is left out, so its count can be short.", "Energies are from the valence-band top, and states are counted down to −12 eV. A shell may have gaps between its marks, so its centre is a mean and needn't be a level. Weight in a distant band can pull a mark far out, and the centre too.", "The U lowers the filled states of the shell that it acts on and raises the empty ones, so these figures depend on its size.", "The shares of the highest filled and the lowest empty state are means over any states that are degenerate with them. Those within 0.3 eV can differ, since a flatter band nearby can outweigh that state.", "The rest of the states lies in shells that aren't named, such as most elements' outer s, or in no orbital, as between the atoms. Most metals' empty p shells aren't projected on, so their neighbours' counts and shares take in part of that weight.", "The remaining notes are on the crystal's structure and ground state.", "In our tests on oxides, the gap in r²SCAN with a U missed measured ones by 0.5 eV on average, and was about as often too wide as too narrow.", "r²SCAN+U can choose the wrong magnetic order, or give one to a crystal that really has none."], "caution": "The crystal's structure or ground state is in some doubt; see the notes after the results.", "structure": {"cell": {"a": 4.596, "b": 8.591, "c": 9.061, "beta": 96.72}, "sites": [["Li", "2a", 0, 0, 0], ["Fe", "4f", 0.0438, 0.0661, 0.3324], ["P", "2e", 0.3323, 0.25, 0.824], ["P", "2e", 0.4627, 0.25, 0.1403], ["P", "2e", 0.6059, 0.25, 0.5345], ["O", "2e", 0.3056, 0.25, 0.4458], ["O", "2e", 0.5578, 0.25, 0.9726], ["O", "2e", 0.5619, 0.25, 0.7081], ["O", "2e", 0.7572, 0.25, 0.235], ["O", "4f", 0.1607, 0.1016, 0.8184], ["O", "4f", 0.2213, 0.6016, 0.4859], ["O", "4f", 0.2831, 0.103, 0.1534]], "relaxed_in": "r²SCAN+U (U = 2.5 eV on Fe)", "starting_structure": "a calculated one from the Materials Project"}, "values": {"filled_shells": {"Fe 3d": {"electrons_per_atom": 6.2, "centre_eV": -3.36, "lower_mark_eV": -6.3, "upper_mark_eV": -0.4}, "P 3p": {"electrons_per_atom": 1.0, "centre_eV": -7.25, "lower_mark_eV": -9.7, "upper_mark_eV": -4.1}, "O 2p": {"electrons_per_atom": 5.0, "centre_eV": -5.02, "lower_mark_eV": -8.4, "upper_mark_eV": -2.6}}, "shares_within_0.3_eV_of_the_valence_band_top_percent": {"Fe 3d": 91, "O 2p": 8, "the rest": 1}, "shares_within_0.3_eV_of_the_conduction_band_bottom_percent": {"Fe 3d": 93, "O 2p": 3, "P 3p": 1, "the rest": 4}, "shares_of_the_highest_filled_state_percent": {"Fe 3d": 88, "O 2p": 11, "the rest": 1}, "shares_of_the_lowest_empty_state_percent": {"Fe 3d": 85, "O 2p": 3, "P 3p": 1, "the rest": 12}}, "ground_state": {"method": "r²SCAN+U", "program": "our DFT code", "energy_above_hull_meV_per_atom": 0, "magnetic_order": "antiferromagnetic"}, "notes_on_the_results": {"notes": ["The remaining notes are on the crystal's structure and ground state.", "The electrons with a U may settle in several states, and this is the lowest that a search found in this cell."]}, "run_times": {"this_property": ["Our DFT code, r²SCAN+U single point with density of states (32 atoms, 54 k-points, 588-point k-mesh for the density of states, spin-polarised): 6.8 min on 16 vCPUs (Intel Xeon)."]}}